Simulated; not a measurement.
{"series": "The B step (close-packed, with a triangular microfacet) on Pt(111)", "what_changes": "the terraces' width", "about": "These values are gathered from the members' own records, and the series may have further members that aren't given here. A pair of members is compared in the methods that have both. The methods disagree on it if two put it in opposite orders, each by more than any stated margin, and it's otherwise too close to tell if one is within that margin. Signs are counted likewise. A percentage is null where the mean size is within the margin. Agreement between methods doesn't show that they're right.", "quantities": [{"quantity": "the step's energy, in meV/Å", "methods_and_checks": ["Single points in VASP on PBEsol's structures, each stretched to the method's own bulk lattice, at 0 K and with no reconstruction. The slabs are about 18 Å thick, with 0.3 eV of smearing. The method missed our check against 13 measured step energies: r²SCAN+rVV10 was within 20% on Cu, Ag, Pt and Pb, but far off on TiN(111) and Nb(110). Its dipoles were 28% and 76% under two measured ones."], "members": [{"member": "5.6 Å, on (331)", "r²SCAN+rVV10": 145.9, "PBEsol": 152.1, "RPBE": 103.2, "LDA": 163.5}, {"member": "8.0 Å, on (221)", "r²SCAN+rVV10": 119.3, "PBEsol": 127.7, "RPBE": 81.1, "LDA": 138.2}, {"member": "10.4 Å, on (553)", "r²SCAN+rVV10": 108.8, "PBEsol": 118.4, "RPBE": 72.0, "LDA": 128.2}, {"member": "15.2 Å, on (775)", "note": "In r²SCAN+rVV10, spin lowers the thinner slab by 16 meV for each period of step, so that method's values, which are without spin, aren't of its lowest state. The other methods weren't tried with spin.", "r²SCAN+rVV10": 89.3, "PBEsol": 100.7, "RPBE": 54.8, "LDA": 110.6}], "agreement": {"margin": 3.0, "all methods": {"on_each_member's_sign": {"agree": 4, "disagree": 0}, "on_each_pair's_order": {"agree": 6, "disagree": 0}}, "PBEsol against r²SCAN+rVV10": {"on_each_member's_sign": {"agree": 4, "disagree": 0}, "on_each_pair's_order": {"agree": 6, "disagree": 0}, "mean_difference": 8.9, "mean_absolute_difference_as_percent_of_the_mean_size": 7.7, "mean_absolute_difference_in_changes_between_members_as_percent_of_their_mean_size": 9.3}, "RPBE against r²SCAN+rVV10": {"on_each_member's_sign": {"agree": 4, "disagree": 0}, "on_each_pair's_order": {"agree": 6, "disagree": 0}, "mean_difference": -38.0, "mean_absolute_difference_as_percent_of_the_mean_size": 32.9, "mean_absolute_difference_in_changes_between_members_as_percent_of_their_mean_size": 14.4}, "LDA against r²SCAN+rVV10": {"on_each_member's_sign": {"agree": 4, "disagree": 0}, "on_each_pair's_order": {"agree": 6, "disagree": 0}, "mean_difference": 19.3, "mean_absolute_difference_as_percent_of_the_mean_size": 16.7, "mean_absolute_difference_in_changes_between_members_as_percent_of_their_mean_size": 6.4}}}, {"quantity": "the step's dipole, in debye for each period", "methods_and_checks": ["Single points in VASP on PBEsol's structures, each stretched to the method's own bulk lattice, at 0 K and with no reconstruction. The slabs are about 18 Å thick, with 0.3 eV of smearing. The method missed our check against 13 measured step energies: r²SCAN+rVV10 was within 20% on Cu, Ag, Pt and Pb, but far off on TiN(111) and Nb(110). Its dipoles were 28% and 76% under two measured ones."], "members": [{"member": "5.6 Å, on (331)", "r²SCAN+rVV10": 0.177, "PBEsol": 0.166, "RPBE": 0.157, "LDA": 0.161}, {"member": "8.0 Å, on (221)", "r²SCAN+rVV10": 0.178, "PBEsol": 0.17, "RPBE": 0.157, "LDA": 0.167}, {"member": "10.4 Å, on (553)", "r²SCAN+rVV10": 0.181, "PBEsol": 0.173, "RPBE": 0.157, "LDA": 0.17}, {"member": "15.2 Å, on (775)", "note": "In r²SCAN+rVV10, spin lowers the thinner slab by 16 meV for each period of step, so that method's values, which are without spin, aren't of its lowest state. The other methods weren't tried with spin.", "r²SCAN+rVV10": 0.198, "PBEsol": 0.186, "RPBE": 0.166, "LDA": 0.184}], "agreement": {"margin": 0.02, "all methods": {"on_each_member's_sign": {"agree": 4, "disagree": 0}, "on_each_pair's_order": {"agree": 0, "disagree": 0, "too_close_to_tell": 6}}, "PBEsol against r²SCAN+rVV10": {"on_each_member's_sign": {"agree": 4, "disagree": 0}, "on_each_pair's_order": {"agree": 0, "disagree": 0, "too_close_to_tell": 6}, "mean_difference": -0.00975, "mean_absolute_difference_as_percent_of_the_mean_size": 5.3, "mean_absolute_difference_in_changes_between_members_as_percent_of_their_mean_size": null}, "RPBE against r²SCAN+rVV10": {"on_each_member's_sign": {"agree": 4, "disagree": 0}, "on_each_pair's_order": {"agree": 0, "disagree": 0, "too_close_to_tell": 6}, "mean_difference": -0.0242, "mean_absolute_difference_as_percent_of_the_mean_size": 13.2, "mean_absolute_difference_in_changes_between_members_as_percent_of_their_mean_size": null}, "LDA against r²SCAN+rVV10": {"on_each_member's_sign": {"agree": 4, "disagree": 0}, "on_each_pair's_order": {"agree": 1, "disagree": 0, "too_close_to_tell": 5}, "mean_difference": -0.013, "mean_absolute_difference_as_percent_of_the_mean_size": 7.1, "mean_absolute_difference_in_changes_between_members_as_percent_of_their_mean_size": null}}}]}